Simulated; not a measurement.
{"formula": "K3B3O4(OH)4·2H2O", "space_group": "Cmc2_1", "property": "large polarons", "method": {"name": "r²SCAN, by Fröhlich's model and Feynman's solution of it, from the band masses, the Born charges and the vibrations at Γ", "program": "dft", "known_error": "In our tests on six simple semiconductors and halides, the electrons' coupling lay within 20% of the value that follows from measurements in five (listed by Devreese, arXiv:cond-mat/0004497) and was half of it in CuCl (whose measured phonon we took from memory), and holes, edges of d or f bands and compounds of Pb, Bi or Po weren't tested."}, "notes": ["Masses are in electron masses, at the polar phonons' energy from each band edge, and α is the Fröhlich coupling. The model leaves out short-range forces, which can trap a carrier whatever its α.", "Here k is in the reciprocal vectors of the cell that is given.", "The remaining notes are on the crystal's structure and ground state.", "The gap in r²SCAN is typically 20 to 30% too narrow, by our tests."], "caution": "Some of these results are doubtful; see the notes after them.", "structure": {"cell": {"a": 13.612, "b": 7.797, "c": 8.989}, "sites": [["K", "4a", 0, 0.0623, 0], ["K", "8b", 0.2116, 0.4519, 0.0077], ["H", "8b", 0.0776, 0.272, 0.5356], ["H", "8b", 0.1007, 0.2225, 0.7596], ["H", "8b", 0.1601, 0.0484, 0.77], ["H", "8b", 0.2321, 0.2184, 0.2403], ["B", "4a", 0, 0.4779, 0.7421], ["B", "8b", 0.092, 0.2522, 0.3052], ["O", "4a", 0, 0.1685, 0.2745], ["O", "4a", 0, 0.3115, 0.697], ["O", "8b", 0.0882, 0.438, 0.2657], ["O", "8b", 0.1249, 0.2319, 0.4616], ["O", "8b", 0.1592, 0.1672, 0.8077], ["O", "8b", 0.169, 0.1677, 0.2122]], "relaxed_in": "r²SCAN", "starting_structure": "a measured one from the Crystallography Open Database"}, "values": {"electron_frohlich_coupling": 3.97, "electron_polaron_binding_meV": 209, "electron_polaron_mass_m_e": 1.5, "hole_frohlich_coupling": 19.5, "hole_polaron_binding_meV": null, "hole_polaron_mass_m_e": null, "mean_longitudinal_polar_phonon_meV": 50}, "ground_state": {"method": "r²SCAN", "program": "dft", "energy_above_hull_meV_per_atom": 0, "magnetic_order": "none"}, "notes_on_the_results": {"notes": ["ε∞ is 2.32 and ε₀ is 6.26, and 1/ε∞ − 1/ε₀, as a mean over directions, is 0.271. The longitudinal polar modes that screen most lie between 15 and 170 meV. One mean stands for them only roughly.", "Electrons, at Γ: the conductivity mass is 0.61, and α uses ⟨√m⟩² = 0.61. Summed over the polar modes, α is 3.97, and with a mean phonon of 50 meV the length √(ħ/2mω) is 11.2 Å. The polaron is bound by 209 meV, and its mass is 1.5.", "Holes, at a point near k = (1, 0.33, 0): the conductivity mass is 12, and α uses ⟨√m⟩² = 15. Summed over the polar modes, α is 19.51, and with a mean phonon of 50 meV the length √(ħ/2mω) is 2.3 Å. The polaron is bound by 2170 meV, and its mass is 69000. With the band's anisotropy, the coupling is taken to add to the polaron's mass as α = 23.55 would in a round band. By direction and band, the masses run from about 6.4 to 29 or more, so one mass stands for them only roughly. The polaron's binding and mass count as no value, since so strongly coupled a carrier may well trap itself and hop, which a large polaron's model doesn't describe."]}, "run_times": {"this_property": ["r²SCAN DFPT Γ-point phonons, permittivity and Born charges with their ground state (48 atoms, 3×3×3 k-mesh, further k-points of its own for the field's response): 4.8 min on 16 vCPUs (Intel Xeon).", "r²SCAN single point with band energies, 2 runs (48 atoms, 3×3×3 k-mesh): 19 s (bands at 56 k-points) and 29 s (bands at 99 k-points) on 16 vCPUs (AMD EPYC).", "r²SCAN single point with band energies (48 atoms, 3×3×3 k-mesh, bands at 1 k-point): 12 s on 4 vCPUs (AMD EPYC).", "Together these used 90 vCPU-minutes."]}}